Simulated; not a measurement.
{"formula": "KSi2P3", "space_group": "C2/c", "property": "relaxed structure and ground state", "method": {"name": "HSEsol", "program": "dft", "in_general": "The crystal is relaxed with density functional theory in a plane-wave PAW code, using HSEsol, a hybrid of PBEsol with a quarter of exact exchange at short range, with spin. DFT starts from a learned potential's guess (PET-MAD or PET-OMat) where that lies near the starting structure, and from the starting structure too where the guess goes far. A few collinear magnetic orders are tried wherever a moment survives, and the relaxation keeps the starting symmetry unless such an order lowers it. All this is at 0 K, for perfectly ordered crystals, without zero-point energy, spin–orbit coupling, a Hubbard U or long-range dispersion forces. Here r²SCAN relaxes each crystal first and searches its magnetic orders. HSEsol then relaxes it again on a coarser k-mesh, and its energy is corrected to the usual mesh by the change that r²SCAN shows between the two. In HSE06, where we tested it, that leaves an error of about 2 meV per atom in an insulator, and up to 20 in a metal. Where both functionals give a crystal no moments and a gap of over 0.15 eV, and r²SCAN shows that the coarser mesh displaces its structure, that is corrected in the same way.", "caveats": ["HSEsol keeps HSE06's screening length, which HSE06's authors chose partly by its agreement with 13 solids' measured band gaps, and this crystal may have been among them."]}, "structure": {"cell": {"a": 10.099, "b": 10.098, "c": 21.007, "beta": 96.9}, "sites": [["K", "8f", 0.0789, 0.1878, 0.0668], ["K", "8f", 0.1705, 0.4372, 0.4331], ["Si", "4e", 0, 0.0609, 0.25], ["Si", "4e", 0, 0.5642, 0.25], ["Si", "8f", 0.0309, 0.1875, 0.8734], ["Si", "8f", 0.2192, 0.4375, 0.6269], ["Si", "8f", 0.2483, 0.1875, 0.75], ["P", "8f", 0.0786, 0.3127, 0.5639], ["P", "8f", 0.1011, 0.4299, 0.1847], ["P", "8f", 0.1163, 0.0546, 0.6837], ["P", "8f", 0.1337, 0.1951, 0.3153], ["P", "8f", 0.1494, 0.3204, 0.8162], ["P", "8f", 0.1718, 0.0623, 0.9361]], "relaxed_in": "HSEsol", "starting_structure": "a measured one from the Crystallography Open Database", "before_relaxation": {"space_group": "C2/c", "cell": {"a": 10.133, "b": 10.138, "c": 21.118, "beta": 96.88}, "sites": [["K", "8f", 0.079, 0.1879, 0.067], ["K", "8f", 0.1706, 0.4373, 0.433], ["Si", "4e", 0, 0.061, 0.25], ["Si", "4e", 0, 0.564, 0.25], ["Si", "8f", 0.031, 0.1875, 0.8736], ["Si", "8f", 0.2192, 0.4375, 0.6266], ["Si", "8f", 0.2484, 0.1877, 0.75], ["P", "8f", 0.0787, 0.3125, 0.5639], ["P", "8f", 0.1013, 0.4301, 0.1847], ["P", "8f", 0.1156, 0.0556, 0.6838], ["P", "8f", 0.134, 0.1953, 0.3153], ["P", "8f", 0.1488, 0.3195, 0.8164], ["P", "8f", 0.1718, 0.0623, 0.9361]]}}, "values": {"volume_Å3_per_atom": 22.15, "density_g_per_cm3": 2.35, "formation_energy_eV_per_atom": -0.404, "band_gap_eV": 1.61, "least_direct_gap_eV": 1.7, "magnetic_order": "none"}, "measured": ["Measured at an unlisted temperature: a = 10.133 Å, b = 10.138 Å, c = 21.118 Å and β = 96.88° (Feng et al., Journal of Solid State Chemistry, 2013; COD 1562574). The relaxed volume is 1.2% smaller. In the measured cell, the relaxed fractional coordinates put every atom within 0.02 Å of its measured place."], "notes_on_the_results": {"notes": ["Relaxed KSi₂P₃: space group C2/c, 48 atoms in the primitive cell, 22.15 Å³ per atom, 2.35 g/cm³", "Neighbours: K1 and K2 have 8 P at 3.26 to 3.57 Å and 2 K at 3.56 to 3.58 Å. Si1, Si2 and Si5 have 4 P at 2.25 to 2.26 Å [SiP₄ tetrahedron, angles 105 to 118°]. Si3 and Si4 have 4 P at 2.21 to 2.24 Å [SiP₄ tetrahedron, angles 107 to 116°]. P1 and P6 have 2 Si at 2.21 to 2.22 Å (107° apart) and 4 K at 3.26 to 3.57 Å. P2, P3, P4 and P5 have 3 Si at 2.24 to 2.26 Å and 2 K at 3.45 to 3.47 Å. The shortest Si–Si distance is 3.55 Å.", "Formation energy: −0.404 eV per atom, from bcc K (space group Im-3m), Si (space group Fd-3m) and black P (space group Cmce; measured enthalpies usually start from red P or else from white P, which lies higher).", "Magnetism: no moments.", "r²SCAN had relaxed the crystal to 22.62 Å³ per atom.", "Band gap (HSEsol): 1.61 eV, indirect, from a point near k = (0.25, 0.25, 0.25) to Γ. At their nearest, the two edges' k-points lie 0.24 Å⁻¹ apart. The least direct gap is 1.70 eV, at Γ. On this structure r²SCAN's gap is 1.22 eV, and its least direct gap is 1.32 eV. Here k is in the reciprocal axes of the conventional cell."]}, "run_times": {"this_calculation": ["The learned potential PET-MAD, first guess at the structure, which DFT may not use (48 atoms): 13 s on 4 vCPUs (AMD EPYC).", "r²SCAN single point, 4 runs (48 atoms): from 12 s (15 k-points, spin-polarised) to 31 s (64 k-points) on 16 vCPUs (AMD EPYC), summing to 79 s.", "r²SCAN relaxation (48 atoms, 15 k-points, 5 steps): 17 s on 16 vCPUs (AMD EPYC).", "HSEsol relaxation (48 atoms, 9 k-points, 5 steps): 11 min on 32 vCPUs (AMD EPYC).", "r²SCAN single point with band energies, 3 runs (48 atoms, 15 k-points): from 15 s (bands at 20 k-points) to 29 s (bands at 49 k-points) on 16 vCPUs (AMD EPYC), summing to 68 s.", "HSEsol single point with band energies (48 atoms, 9 k-points, bands at 1 k-point): 3.0 min on 32 vCPUs (AMD EPYC).", "Together these used 8.2 vCPU-hours."]}}